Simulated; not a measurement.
{"step": "CH3N(CH3)CH2CH2NCH3* → CH3N(CH3)CH2CH2NCH2* + H*", "face": "Ni₂Al₃(10-11)", "about": "Part of a network of reactions for the thermal atomic layer deposition of Ni2Al3 on itself. The slab was cut from the crystal at rev-vdW-DF2's lattice (a = 4.023, c = 4.895 Å), and is 8.5 Å thick, with its lowest 56% of atoms held and Al outermost. In rev-vdW-DF2 it had the lowest surface energy of 27 endings of 9 low-index faces that aren't polar, each in its smallest cell, at chemical potentials midway between those of the film's equilibria with its two neighbouring solids. In rev-vdW-DF2's tests of this slab with Cl, CO and an adatom, a finer k-mesh than the energies' moved an energy of adsorption by up to 0.01 eV (0.9%), a wider cell (where the site was the same) by 0.01 eV (0.9%), and more held layers by 0.04 eV (2.9%), where the percentages are of those energies' mean size.", "method": "Plane-wave PAW DFT in our DFT code. rev-vdW-DF2 made the structures and vibrations, from starts that learned potentials proposed, and r²SCAN+rVV10, optB88-vdW and RPBE are single points on those structures. optB88-vdW is close kin to rev-vdW-DF2, so their agreement shows little, and RPBE has no dispersion, so it binds large fragments too weakly. A star marks what is adsorbed. Each fragment is alone in its cell on a clean face, where a film that grows is crowded and rough. Energies are electronic, with no zero-point energy unless they say so. The slab is Al60Ni30, with its lowest 50 atoms held, in a cell of 1.21 nm² by 25 Å, with a dipole correction. Its k-mesh is 2×2 shifted for structures and 3×3 for energies, which are extrapolated from a Gaussian smearing of 0.2 eV. Each energy had a search for lower electronic states. rev-vdW-DF2's also tested for a magnet, and the other methods have spin only where it found one. Wavenumbers are with the slab held still, so by the reduced mass the stretch of a bond to one of its atoms is too low, by up to about half where that atom is much the lighter. Reactants and products are each at their lowest found, and apart, from runs that aren't among those timed here. Atoms count as bonded within 1.22 times the sum of their covalent radii plus 0.1 Å, and hollows of different stacking aren't told apart.", "search": "The learned potential PET-MAD began 18 scans and 40 guesses with the bonds half made, and refined the lowest, which it also tried at 24 other places. Another learned potential climbed from 32 copies of the lowest tops. DFT tried 2 of the lowest paths, and a lower one may exist. Moves between sites and conformers are taken to be faster than the step. One calculator jumped between all these structures, which is the likely cause of any warning on its trajectory's energy.", "known_errors": ["Against 15 barriers of small molecules on Ru, Rh, Ir and NiAl, derived from measurements (three are those of functionals that match molecular beams, one of them RPBE), the mean absolute error was 0.41 eV (46% of the mean size) in rev-vdW-DF2, 0.50 (55%) in r²SCAN+rVV10, 0.35 (39%) in optB88-vdW and 0.16 (18%) in RPBE. On average rev-vdW-DF2 put the 7 from the gas 0.56 eV (77%) too low, the 5 splittings on the surface 0.29 eV (31%) too low and the 3 recombinations 0.28 eV (22%) too high. In rev-vdW-DF2, 29 differences between them of over 0.2 eV (0.87 on average) were 58% off, and 86% had the right sign. So rev-vdW-DF2 missed our pass mark (0.2 eV and 25%, with differences under 50% off and 85% right in sign). RPBE met it. Trends between faces are barely tested. No measured case had a halogen, a precursor or a large ligand, or was on Mo or a silicide.", "A random 162 steps were searched again on PET-MAD alone, about three times as hard and from another seed. In rev-vdW-DF2 its top was over 0.1 eV lower (about 14% of a typical barrier) in 24, and that much higher in 11. Only 10 of the lower ones were converged saddles that lead to the products, and those were at most 0.5 eV lower.", "As a test of the program alone, VASP made r²SCAN+rVV10 single points on the same structures for 1099 steps of smaller fragments without spin. Its barriers differed from our DFT code's by a mean 0.004 eV (0.6% of their mean size), and by at most 0.03."], "outcome": "The top is a saddle that was converged on DFT's forces, with a negative curvature along its mode. DFT relaxations from its two sides gave the structures before and after it. Those could stop at 0.05 eV/Å, so either may be a shelf and no true minimum.", "top_above_the_reactants_eV": {"rev-vdW-DF2": 1.08, "r²SCAN+rVV10": 1.16, "optB88-vdW": 1.04, "RPBE": 1.06, "range": "0.12 eV, 11% of their mean size (0.12 eV without RPBE)"}, "reaction_energy_eV": {"rev-vdW-DF2": -0.13, "r²SCAN+rVV10": -0.12, "optB88-vdW": -0.21, "RPBE": -0.09, "range": "0.12 eV, 87% of their mean size (0.09 eV without RPBE)", "signs": "agree"}, "rates": {"about": "By transition-state theory, at kT/h over the highest in free energy of the top and the two sides, with no tunnelling, diffusion or count of equivalent paths. Where two fragments meet, a constant is per site, and is to be multiplied by both coverages. The adsorbate's atoms vibrate harmonically on a rigid slab, with imaginary modes and those under 50 cm⁻¹ raised to that, which understates the entropy of what is loosely bound.", "°C": [200, 300, 400], "forward": {"rev-vdW-DF2_zero_point_change_to_the_top_eV": -0.16, "rev-vdW-DF2_prefactor_over_the_top_at_300_°C_per_s": "4.8e+12", "log10_rate_constant_per_s": {"rev-vdW-DF2": [2.8, 4.6, 5.8], "r²SCAN+rVV10": [1.9, 3.9, 5.2], "optB88-vdW": [3.3, 5.0, 6.2], "RPBE": [3.0, 4.8, 6.0], "range": [1.4, 1.1, 1.0], "range_without_RPBE": [1.4, 1.1, 1.0]}}, "backward": {"rev-vdW-DF2_zero_point_change_to_the_top_eV": 0.01, "rev-vdW-DF2_prefactor_over_the_top_at_300_°C_per_s": "6.0e+12", "log10_rate_constant_per_s": {"rev-vdW-DF2": [-0.2, 2.1, 3.7], "r²SCAN+rVV10": [-1.0, 1.4, 3.1], "optB88-vdW": [-0.7, 1.7, 3.3], "RPBE": [0.3, 2.5, 4.1], "range": [1.3, 1.1, 1.0], "range_without_RPBE": [0.8, 0.7, 0.6]}}}, "in_rev-vdW-DF2": {"apart": {"CH3N(CH3)CH2CH2NCH3*": "N to 2 Al; N to 1 Al", "CH3N(CH3)CH2CH2NCH2*": "C to 1 Al; N to 2 Al; N to 1 Al", "H*": "H to 1 Al"}, "along_the_path": {"before": {"eV_against_the_top_on_the_structures_mesh": -0.72, "parting_C1–H3_Å": 1.12, "bonded": "N to 1 Al (×2)"}, "top": {"eV_against_the_top_on_the_structures_mesh": 0.0, "parting_C1–H3_Å": 2.16, "bonded": "H to 1 Al; N to 1 Al (×2)"}, "after": {"eV_against_the_top_on_the_structures_mesh": 0.0, "parting_C1–H3_Å": 2.55, "bonded": "H to 1 Al; N to 1 Al (×2)"}}, "at_the_top": {"bonds_to_the_slab_Å": {"H3–Al(s)": [1.66], "N5–Al(s)": [2.01], "N12–Al(s)": [2.27]}, "own_bonds_Å": {"C1–N5": 1.3, "N5–C6": 1.46, "C6–C9": 1.54, "C9–N12": 1.5, "N12–C13": 1.48, "N12–C17": 1.49}, "bader_charge_e": -1.12, "bader_charges_e": {"C1": 0.6, "N5": -1.35, "C6": 0.33, "C9": 0.28, "N12": -1.07, "C13": 0.28, "C17": 0.27}, "work_function_eV": {"clean": 3.87, "with_it": 2.69}, "largest_move_of_a_slab_atom_Å": 0.34, "wavenumbers_cm-1": "35i 84 96 131 149 182 209 219 253 283 294 321 360 416 442 466 498 514 557 712 778 835 921 936 960 1001 1024 1035 1079 1130 1149 1179 1211 1237 1271 1313 1352 1382 1387 1398 1409 1422 1428 1429 1442 1450 1476 1535 2807 2887 2895 2903 2934 2951 2983 2987 2994 3018 3022 3110", "structure_Å": "C1 0.00 0.00 2.78; H2 -1.02 0.03 2.38; H3 -0.11 1.94 1.84; H4 0.19 0.38 3.79; N5 0.92 -0.64 2.11; C6 2.24 -0.77 2.71; H7 2.28 -0.19 3.65; H8 2.98 -0.31 2.03; C9 2.62 -2.24 2.97; H10 1.88 -2.90 2.50; H11 2.60 -2.44 4.06; N12 3.97 -2.66 2.47; C13 5.02 -1.76 3.01; H14 6.00 -2.15 2.71; H15 4.92 -0.75 2.59; H16 4.96 -1.73 4.11; C17 4.22 -4.02 3.02; H18 3.44 -4.71 2.68; H19 4.23 -3.98 4.12; H20 5.20 -4.38 2.66; Al(s) -0.04 2.14 0.19; Al(s) 0.63 -0.94 0.14; Al(s) 4.02 -2.84 0.21"}}, "run_times": ["a search for a fragment's poses with the learned potential PET-MAD (110 atoms): 1,325 s on 16 vCPUs (Intel Xeon).", "a search for a step's saddles with the learned potential PET-MAD (110 atoms): 641 s on 16 vCPUs (AMD EPYC).", "rev-vdW-DF2 search for a saddle and its ends in our DFT code, with the learned potential PET-MAD choosing the steps (110 atoms): 683 s on 16 vCPUs (Intel Xeon).", "rev-vdW-DF2 relaxation of a slab in our DFT code (90 atoms): 31 s on 16 vCPUs (AMD EPYC).", "rev-vdW-DF2 single point on a slab in our DFT code, with a search for lower electronic states, 3 runs (90 to 110 atoms): 43 to 650 s each on 16 vCPUs (AMD EPYC, Intel Xeon).", "r²SCAN+rVV10 single point on a slab in our DFT code, with a search for lower electronic states, 2 runs (90 to 110 atoms): 135 s each on 16 vCPUs (AMD EPYC).", "optB88-vdW single point on a slab in our DFT code, with a search for lower electronic states, 2 runs (90 to 110 atoms): 32 to 51 s each on 16 vCPUs (AMD EPYC).", "RPBE single point on a slab in our DFT code, with a search for lower electronic states, 2 runs (90 to 110 atoms): 39 to 42 s each on 16 vCPUs (AMD EPYC).", "searches for saddles and their ends with a learned potential, and not DFT (110 atoms): 9 s on one shared H100.", "rev-vdW-DF2 force constants of an adsorbate by finite differences in our DFT code, 4 runs (110 atoms): 480 to 941 s each on 16 vCPUs (AMD EPYC, Intel Xeon)."]}